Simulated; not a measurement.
{"formula": "SnSi(PO4)2", "space_group": "C2/m", "property": "spin–orbit splittings at the band edges", "method": {"name": "r²SCAN with spin–orbit coupling", "program": "dft", "known_error": "In our tests on 11 semiconductors with no atom heavier than tellurium, r²SCAN's split-off energies were typically 5% under the measured ones (in Carrier and Wei, arXiv:cond-mat/0403409), while its gaps are usually too narrow, and its spin splittings have had only one test against measurement (Sakano et al., arXiv:1205.3005)."}, "notes": ["The bands, and so the gap, were made self-consistent with spin–orbit coupling, with no atom moved.", "The crystal has an inversion, which with time reversal keeps every level twofold, so no band's spins are split.", "Coordinates of k are in the reciprocal axes of the conventional cell.", "The remaining notes are on the crystal's structure and ground state.", "The gap in r²SCAN is typically 20 to 30% too narrow, by our tests."], "values": {"r²SCAN_gap_without_the_coupling_eV": 4.75, "r²SCAN_gap_with_the_coupling_eV": 4.69, "valence_top_at": "near k = (0.38, 0.51, −0.44)", "conduction_bottom_at": "zone-boundary point k = (0.5, 0.5, 0)", "valence_spin_splitting_meV": 0, "valence_spin_splitting_coefficient_α_eV_Å": 0, "conduction_spin_splitting_meV": 0, "conduction_spin_splitting_coefficient_α_eV_Å": 0}, "structure": {"cell": {"a": 7.768, "b": 4.988, "c": 7.259, "beta": 93.33}, "sites": [["Sn", "2a", 0, 0, 0], ["Si", "2c", 0, 0, 0.5], ["P", "4i", 0.3625, 0, 0.7018], ["O", "4i", 0.2191, 0, 0.5504], ["O", "4i", 0.3076, 0, 0.8981], ["O", "8j", 0.0237, 0.2477, 0.3245]], "relaxed_in": "r²SCAN", "starting_structure": "a calculated one from the Alexandria database"}, "ground_state": {"method": "r²SCAN", "program": "dft", "energy_above_hull_meV_per_atom": 48, "magnetic_order": "none"}, "notes_on_the_results": {"notes": ["Without the coupling, neither edge is a threefold level that lies clear of the other bands, so no split-off energy is given."]}, "run_times": {"this_property": ["r²SCAN+SOC single point with band energies (12 atoms, 75 k-points, with a search for the band edges over many further k-points): 12 s on 16 vCPUs (AMD EPYC)."]}}